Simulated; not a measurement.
{"formula": "HoPt3", "space_group": "Pm-3m", "property": "electric field gradients and quadrupole couplings", "method": {"name": "r²SCAN", "program": "our DFT code", "known_error": "These runs use's own PAW data, which differ from the ground state's."}, "notes": ["The gradients are for atoms at rest. Vzz is the tensor's principal value of largest size.", "Spin–orbit coupling is left out, which can move the gradients at and beside Pt. In our tests it moved some heavy elements' by next to nothing, and Bi's in Bi₂Se₃ by over half.", "We haven't compared a gradient at Pt with measurement, so the known error doesn't cover it.", "In our tests on five metals of lanthanides with 4f in the core, each relaxed in both codes, our DFT code's and VASP's gradients at atoms other than the lanthanide and Pt differed by up to a quarter, and small ones and their asymmetries by more.", "The remaining notes are on the crystal's structure and ground state.", "Ho is calculated as trivalent, with its 4f electrons held in the core, so their moment and levels are left out. Its PAW file is pslibrary's, regenerated with an added f projector that was set by agreement with VASP.", "The ground state's values with spin–orbit coupling are our DFT code's without it, plus the changes that VASP finds in r²SCAN, since our DFT code can't add it with our PAW files that hold 4f electrons in the core."], "values": {"sites": {"Ho": {"Vzz_1e21_V_per_m2": 0.0}, "Pt": {"Vzz_1e21_V_per_m2": -9.68, "asymmetry": 0.0, "Vzz_axis": "along ⟨100⟩"}}}, "structure": {"cell": {"a": 4.076}, "sites": [["Ho", "1a", 0, 0, 0], ["Pt", "3c", 0, 0.5, 0.5]], "relaxed_in": "r²SCAN", "starting_structure": "a measured one from the Crystallography Open Database"}, "ground_state": {"method": "r²SCAN", "program": "our DFT code", "energy_above_hull_meV_per_atom": 0, "magnetic_order_without_4f_moments": "none"}, "notes_on_the_results": {"notes": ["Among the atoms of Pt, Vzz lies along 3 different directions.", "By Löwdin's projections in our DFT code, Pt's d orbitals hold 8.99 electrons, and dxy + dx²−y² − (dxz + dyz)/2 − dz² is +0.06, with z along the axis of Vzz. These counts move charge from anions to cations, so they compare only between sites with like neighbours, and to about 0.03 electron. A positive imbalance makes Vzz more positive, but uneven p orbitals, which aren't counted, often outweigh it.", "The gradient at Pt is what is left of large parts that cancel."]}, "run_times": {"this_property": ["Our DFT code, r²SCAN single point with electric field gradients (4 atoms, 16,384 k-points): 37 s on 4 vCPUs (Intel Xeon).", "Our DFT code, r²SCAN single point with electric field gradients on a coarser k-mesh as a check (4 atoms, 5,488 k-points): 32 s on 4 vCPUs (Intel Xeon).", "Our DFT code, r²SCAN single point (4 atoms, 3,456 k-points): 6 s on 4 vCPUs (AMD EPYC).", "Together these used 5.0 vCPU-minutes."]}}